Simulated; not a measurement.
{"formula": "Hg2PdF6", "space_group": "P4_2/mnm", "property": "magnetic ordering temperature, exchange couplings and magnons", "method": {"name": "r²SCAN fit to collinear orders' energies, with a classical Monte Carlo", "program": "The DFT code and UppASD 6.0.2", "known_error": "On insulators in our tests, it came within a quarter of the measured ordering temperature for 8 of 17, and was mostly too high."}, "notes": ["These values belong to the calculated collinear order, which may well not be the real one, and another order would have others.", "The couplings are from the energies of collinear orders, with the relaxed crystal held. 10 runs were made, in cells of up to 36 atoms. The k-meshes have 32 to 64 points.", "The model leaves out anisotropy, which can hold a collinear order against a small gain.", "The Curie–Weiss temperature is much rougher than an ordering temperature, and can have the wrong sign where couplings compete.", "A coupling's neighbours are the number of such pairs that an atom of its first site has, on average.", "With the same couplings, quantum spins S would have mean-field and Curie–Weiss temperatures (S + 1)/S times as large as these classical ones.", "The values leave out spin–orbit coupling.", "The remaining notes are on the crystal's structure and ground state.", "r²SCAN can choose the wrong magnetic order, or give one to a crystal that really has none."], "caution": "Some of these results are doubtful; see the notes after them.", "values": {"neel_temperature_K": null, "mean_field_temperature_K": null, "curie_weiss_temperature_K": -27, "model_keeps_the_order": false, "magnon_bandwidth_meV": null, "mean_spins_with_what_they_induce_μB": {"Pd": 2.0}, "chief_couplings": [{"pair": "Pd–Pd", "distance_Å": 5.13, "neighbours": 4, "spins": "half opposed", "J_meV": -1.23}, {"pair": "Pd–Pd", "distance_Å": 6.5, "neighbours": 8, "spins": "half opposed", "J_meV": 0.25}, {"pair": "Pd–Pd", "distance_Å": 7.25, "neighbours": 2, "spins": "opposed", "J_meV": -2.06}]}, "structure": {"cell": {"a": 5.127, "c": 10.796}, "sites": [["Hg", "4e", 0, 0, 0.3339], ["Pd", "2a", 0, 0, 0], ["F", "4f", 0.2981, 0.2981, 0], ["F", "8j", 0.3129, 0.3129, 0.3417]], "relaxed_in": "r²SCAN", "starting_structure": "a calculated one from the Alexandria database"}, "ground_state": {"method": "r²SCAN", "program": "dft", "energy_above_hull_meV_per_atom": 44, "magnetic_order": "antiferromagnetic"}, "notes_on_the_results": {"notes": ["They are fitted to E = −Σ J e·e over pairs of unit vectors, so a positive J favours parallel spins. There are 3 couplings, out to 7.3 Å, which take in those of longer bonds. The fit has no separate term for one bond within that reach, at 7.25 Å, so its coupling is either missing or taken in by others. The fit misses the energies by 0.01 meV per spin, where those energies span 7.6 meV per spin.", "All of one atom's couplings add up to: Pd +4.12 meV. In such a sum each counts as positive where it favours this order. In the model, parallel spins lie 5.6 meV per spin above this order, with the structure held.", "Cooled in UppASD, the model ends in a spiral or canted state, 0.39 meV per spin below this order. That gain is 15.9% of the cooled state's energy. In that state the Pd–Pd pairs at 5.13 Å that are parallel in this order have a mean cosine of −0.31, and the Pd–Pd pairs at 5.13 Å that are opposed in this order have a mean cosine of −0.31.", "In a classical Monte Carlo (UppASD) the cooled state orders at 5.6 K, against 19 K in mean field. Since that state isn't the collinear order that was calculated, neither of its temperatures is given as a value. In one direction its order has next to no stiffness, since its layers or chains are hardly coupled or since couplings cancel, and a lone layer or chain of such spins never quite orders. So the Monte Carlo's figure is only an estimate: the temperature at which the order spreads across the finite sample that was simulated, or across one of its layers. Whether and where the real crystal orders would depend on its anisotropy and on quantum fluctuations, which are left out.", "The remaining notes are on the crystal's structure and ground state.", "Without a U, the gap in r²SCAN of a compound with moments on an open d shell can be several times too narrow."]}, "run_times": {"this_property": ["r²SCAN single point, 8 runs (36 atoms, spin-polarised): from 7 s (36 k-points) to 30 s (32 k-points) on 16 vCPUs, summing to 2.0 min.", "r²SCAN single point, 2 runs (18 atoms, 64 k-points, spin-polarised): 29 to 36 s each on 4 vCPUs (Intel Xeon).", "UppASD, classical Heisenberg Monte Carlo temperature scan with the model's ground state (4 spins and 28 couplings per cell, supercells of some thousands of spins): 61 s on 16 vCPUs (AMD EPYC).", "Together these used 52 vCPU-minutes."]}}